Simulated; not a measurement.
{"title": "H₂O breaking the last Si–Ge back bond of (*Ge)SiI₃, on Ge(111), with one H on each top Ge atom", "sort": "cleavage of the last back bond", "process": "chemical etching, by neutral molecules or atoms in a vacuum, with no ions, light or solvent", "equation": "(*Ge)SiI₃ + H₂O(g) → *GeH + SiI₃(OH)(g)", "notation": "A star marks an atom that is bound to the rest of the solid, a dot a dangling bond, and (g) one molecule or atom in the gas.", "surface": "Ge(111), with one H on each top Ge atom. In place of one H, a further Si atom with I, I and I was bound to the surface.", "molecules": ["H₂O, water"], "series": [{"series": "A molecule breaks one of a surface atom's bonds (the proton's relay: none; the surface: Ge(111), with one H on each top Ge atom; the site: 1; the bond: to *Ge (a back bond); the atom's end groups: I₃; the atom's bonds to the solid: 1; the added atom: Si)", "what_changes": "the etchant", "here": "H₂O"}, {"series": "A molecule breaks one of a surface atom's bonds (the etchant: H₂O; the proton's relay: none; the surface: Ge(111), with one H on each top Ge atom; the site: 1; the bond: to *Ge (a back bond); the atom's bonds to the solid: 1; the added atom: Si)", "what_changes": "the atom's end groups", "here": "I₃"}], "method": {"slab": "The slab was cut from the bulk crystal, with 3 bilayers and an H-capped back. The lowest bilayer and its H are held. For this record DFT relaxed all but the 27 held atoms of the slab's 75 (Ge₅₄SiH₁₇I₃), in a periodic cell of 12.00 by 12.00 Å at 120° (1.25 nm²) that is 27.5 Å high. The cell's sides and the held atoms' places were set beforehand, with our DFT code, another plane-wave PAW code.", "dft": "Plane-wave PAW DFT in VASP 6.6.1, with a cutoff of 500 eV, a 2×2 mesh of k-points shifted from Γ by 0.5 and 0.5 of a step, Gaussian smearing of 0.01 eV and a dipole correction. Each gas is one molecule in a box, at the same cutoff. The PAW datasets are VASP's Ge_GW, Ge_d, H_GW, I, O_GW_new and Si, whose projectors are applied in real space on slabs. Of an element's two, the one with the d shell as valence is for its atoms in the bonds that the search named, those that leave, those bound to N, O or F before the step, and a gas's. Structures were converged on r²SCAN+rVV10's own forces, to 0.045 eV/Å unless a doubt says otherwise, by our optimiser, in which a learned potential only chooses the next point. Each energy is then a single point from a fresh start, with its total moment held at a whole number. Where a closed shell on a slab had orbitals that polarise easily, or a narrow gap, a start with opposed moments was tried too, and a triplet if that won, if the gap was narrow or, in r²SCAN+rVV10, if one atom had filled and empty levels close together. A molecule with a small gap was tried at other total moments. Other methods began from r²SCAN+rVV10's moments, and on a slab kept an open shell's total. The lowest state is given, and that search can miss a lower one. The values in HSE06-D3(BJ), rev-vdW-DF2 and RPBE are such single points on r²SCAN+rVV10's structures, and not those methods' own minima or saddles. RPBE has no dispersion term, so can put a state that dispersion binds, as it does a large adsorbed molecule, far too high. Short launches in RPBE start each run, seed its spins, and print the charges of r²SCAN+rVV10's orbitals, which they then hold still. Their energies and forces, of which VASP can warn, aren't used. HSE06's exact exchange is on VASP's coarser grid (PRECFOCK = Fast), which by an estimate puts about 1% of such cases off by 0.02 to 0.05 eV, or over 10% of a small value.", "search": "Paths were searched with the potential PET-MAD (PET-MAD-S 1.6, learned from r²SCAN without spin), with D3(BJ) added. From 1 choice of reacting atoms it relaxed 98 poses with the bonds half made, tried to climb from 4 of them to saddles, and drove the bonds from 10 other starts, and found 7 paths, repeats included. 3 of the lowest paths were then tried in DFT. The record gives one that runs downhill from the gas if there is one, and otherwise the lowest, preferring those without side reactions. Each saddle has a negative curvature in DFT, and was followed down on both sides. A lower path, or another reaction altogether, may exist. Any barrier between the gas and the path's start wasn't searched for in DFT. Beside those counts, a second search from 24 new starts, with another learned potential, offered DFT two further paths. The lowest product was also sought by a second search, from new starts.", "clusters": "A value “on a cluster” is the slab's in HSE06-D3(BJ), plus the named method's less HSE06-D3(BJ)'s on H11Ge4I3OSi, which is cut from each structure around the reacting atoms, with H on its 9 cut bonds. A gas is its own cluster. Those runs are PySCF's, all-electron and scalar-relativistic (X2C), with density fitting and no counterpoise correction. The functionals are in x2c-TZVPPall with added diffuse functions, and the VV10 and rVV10 terms are evaluated on densities that were converged without them. Whatever the cluster leaves out, such as most of a molecule's binding by dispersion, stays the hybrid's. As a test of the cut, the change from r²SCAN+rVV10 to HSE06-D3(BJ) in the barrier differs by 0.07 eV between cluster and slab, or 4% of that value. In six steps of deposition, ωB97M-V's values on a cluster lay a mean 0.07 eV (6%) from its values on the whole slab in our DFT code, mostly binding more, and 0.19 eV (25%) for one adsorption.", "zero_point_terms": "They are harmonic, from the vibrations of 11 atoms at and around the reacting bonds, with all the others held. DFT's are from central differences of 0.03 Å, which soften the turning of an X–H, so that a free H₂'s or HF's reads up to about 200i cm⁻¹. "}, "known_errors": ["Where 17 saddles from the same search were set against experiments, mostly for small molecules on silicon and metals, r²SCAN+rVV10's energy from the gas was off by 0.38 eV on average (70% of their mean size), and too low in 16. Against seven measured activation energies of eliminations from silanes, halodisilanes and germanes in the gas, r²SCAN+rVV10 with zero-point terms was off by 0.18 eV on average (8%), and missed our mark on the changes between like reactions (0.28 eV off, or about 100% of their mean size). On those molecules ωB97M-V (7%) and CCSD(T) (5%) met our marks. The highest step of one atom's removal didn't predict the measured activation energies of eight whole etches of Si and SiO₂, and missed our mark. Three of those, all by halogens or their atoms, had a stage for which no path to a stable product was found, and the other five were off by 0.8 eV on average (about 80%). These checks, and any counts of repeated searches, are from calculations in our DFT code, another code. The quickest 26 of 28 steps that were searched afresh in both codes had the same sort of outcome, though in one a search found only a part of the path. Their r²SCAN+rVV10 barriers and other energies differed by a mean 0.018 eV (under 2%), and by at most 0.05 eV but for two reaction energies (0.13 and 0.28 eV), whose searches probably found different products. The other 2 weren't compared.", "In a random 44 steps with a whole barrier, a harder search from another seed moved that by a mean 0.04 eV (3%), and lowered no highest saddle by over 0.05 eV, but in two it found only a barrier 0.3 or 0.5 eV (5 or 48%) higher. Of eight with a partial or stray path, it lowered one by 1.05 eV (75% of those barriers' mean). Of 11 with no barrier, it gave a saddle in one. ", "Energies are electronic ones, extrapolated to no smearing, with no zero-point, thermal or entropy terms and no spin–orbit coupling. They hold for this slab and coverage, and the slab's size wasn't varied for this case."], "reacting_bonds": {"mechanism_searched": "The reacting Si atom gains OH, and the Ge atom from which it parts gains H.", "site_and_mechanism": "directly", "bonds_to_form": ["Si72–O76", "Ge46–H77"], "bonds_to_break": ["O76–H77", "Si72–Ge46"]}, "outcome": "One saddle was found on the path.", "values": [{"quantity": "barrier", "definition": "The energy of the saddle less that of the path's start.", "eV": {"r²SCAN+rVV10": 1.68, "HSE06-D3(BJ)": 1.88, "rev-vdW-DF2": 1.58, "RPBE": 1.44, "ωB97M-V on a cluster": 1.9}, "agreement": "The slab's 3 methods with dispersion span 0.30 eV, or 18% of r²SCAN+rVV10's value.", "zero_point_term_to_add_eV": {"r²SCAN+rVV10": -0.02}}, {"quantity": "saddle's energy from the gas", "definition": "The energy of the saddle less that of the reactants apart. It's negative where the saddle lies below the gas's level.", "eV": {"r²SCAN+rVV10": 1.43, "HSE06-D3(BJ)": 1.66, "rev-vdW-DF2": 1.37, "RPBE": 1.53, "ωB97M-V on a cluster": 1.7}, "agreement": "The slab's 3 methods with dispersion agree on the sign, and span 0.29 eV, or 20% of r²SCAN+rVV10's value. RPBE, without dispersion, has the same sign as r²SCAN+rVV10.", "zero_point_term_to_add_eV": {"r²SCAN+rVV10": 0.01}}, {"quantity": "reverse barrier", "definition": "The energy of the saddle less that of the path's end.", "eV": {"r²SCAN+rVV10": 2.14, "HSE06-D3(BJ)": 2.01, "rev-vdW-DF2": 1.88, "RPBE": 2.26, "ωB97M-V on a cluster": 2.29}, "agreement": "The slab's 3 methods with dispersion span 0.26 eV, or 12% of r²SCAN+rVV10's value.", "zero_point_term_to_add_eV": {"r²SCAN+rVV10": 0.02}}, {"quantity": "largest rise", "definition": "Each method's own largest rise from one state to a later one, between the reactants and the products, among the states that it calculated. In r²SCAN+rVV10 it's from the path's start to the saddle.", "eV": {"r²SCAN+rVV10": 1.68, "HSE06-D3(BJ)": 1.88, "rev-vdW-DF2": 1.58, "RPBE": 1.53, "ωB97M-V on a cluster": 1.9}, "agreement": "The slab's 3 methods with dispersion span 0.30 eV, or 18% of r²SCAN+rVV10's value.", "zero_point_term_to_add_eV": {"r²SCAN+rVV10": -0.02}}, {"quantity": "adsorption energy", "definition": "The energy of the path's start less that of the reactants apart. It's negative where the gas binds, before it reacts. Only places near the reacting sites were searched.", "eV": {"r²SCAN+rVV10": -0.24, "HSE06-D3(BJ)": -0.22, "rev-vdW-DF2": -0.21, "RPBE": 0.09, "ωB97M-V on a cluster": -0.2}, "agreement": "The slab's 3 methods with dispersion agree on the sign, and span 0.03 eV, or 12% of r²SCAN+rVV10's value. RPBE, without dispersion, has the opposite sign to r²SCAN+rVV10.", "zero_point_term_to_add_eV": {"r²SCAN+rVV10": 0.03}}, {"quantity": "reaction energy", "definition": "The energy of the products apart less that of the reactants apart. It's negative where the step releases energy. The surface after was relaxed from this path's end, and may not be in its lowest form.", "eV": {"r²SCAN+rVV10": -0.31, "HSE06-D3(BJ)": 0.27, "rev-vdW-DF2": -0.08, "RPBE": -0.94, "ωB97M-V on a cluster": -0.02}, "agreement": "The slab's 3 methods with dispersion disagree on the sign, and span 0.58 eV, or 187% of r²SCAN+rVV10's value. RPBE, without dispersion, has the same sign as r²SCAN+rVV10.", "zero_point_term_to_add_eV": {"r²SCAN+rVV10": -0.02}}, {"quantity": "reaction energy before anything leaves", "definition": "The energy of the path's end less that of the reactants apart.", "eV": {"r²SCAN+rVV10": -0.71, "HSE06-D3(BJ)": -0.35, "rev-vdW-DF2": -0.51, "RPBE": -0.73, "ωB97M-V on a cluster": -0.59}, "agreement": "The slab's 3 methods with dispersion agree on the sign, and span 0.36 eV, or 51% of r²SCAN+rVV10's value. RPBE, without dispersion, has the same sign as r²SCAN+rVV10.", "zero_point_term_to_add_eV": {"r²SCAN+rVV10": -0.01}}, {"quantity": "desorption energy of what leaves", "definition": "The energy of the products apart less that of the path's end. It includes the surface's relaxation afterwards, and no barrier to it was searched for.", "eV": {"r²SCAN+rVV10": 0.4, "HSE06-D3(BJ)": 0.62, "rev-vdW-DF2": 0.43, "RPBE": -0.21, "ωB97M-V on a cluster": 0.57}, "agreement": "The slab's 3 methods with dispersion agree on the sign, and span 0.22 eV, or 55% of r²SCAN+rVV10's value. RPBE, without dispersion, has the opposite sign to r²SCAN+rVV10.", "zero_point_term_to_add_eV": {"r²SCAN+rVV10": -0.01}}], "rate_constants": {"about": "log₁₀ of rates in s⁻¹ over one saddle at one site, by harmonic transition-state theory. Each takes its method's energies, and r²SCAN+rVV10's quantum vibrations of the atoms that the zero-point terms cover, with those under 50 cm⁻¹ raised to that. The spread is that of the methods with dispersion. It isn't the whole error, since tunnelling, other paths, anharmonic motion and the other atoms' entropy are left out. None is given where a barrier is too low for the theory, or from a molecule that the method binds by under 3kT. They haven't been checked against measurements, and aren't rates of growth or etching.", "tables": [{"of": "From the gas over the saddle. It's for a free site and an ideal gas at 1 Torr, and holds while adsorbed molecules mostly desorb again. None is given where they would mostly fill the site.", "rates": [{"celsius": 25, "log10_per_second": {"r²SCAN+rVV10": -21.9, "HSE06-D3(BJ)": -25.7, "rev-vdW-DF2": -20.9, "RPBE": -23.6, "ωB97M-V on a cluster": -26.3}, "spread_in_decades": 5.4}, {"celsius": 250, "log10_per_second": {"r²SCAN+rVV10": -11.6, "HSE06-D3(BJ)": -13.7, "rev-vdW-DF2": -11.0, "RPBE": -12.5, "ωB97M-V on a cluster": -14.1}, "spread_in_decades": 3.1}, {"celsius": 600, "log10_per_second": {"r²SCAN+rVV10": -5.9, "HSE06-D3(BJ)": -7.2, "rev-vdW-DF2": -5.6, "RPBE": -6.5, "ωB97M-V on a cluster": -7.5}, "spread_in_decades": 1.9}]}, {"of": "From the path's start over the saddle. The molecule can desorb instead, so this doesn't rank gases by how readily they react.", "rates": [{"celsius": 25, "log10_per_second": {"r²SCAN+rVV10": -16.9, "HSE06-D3(BJ)": -20.4, "rev-vdW-DF2": -15.3, "RPBE": null, "ωB97M-V on a cluster": -20.7}, "spread_in_decades": 5.4}, {"celsius": 250, "log10_per_second": {"r²SCAN+rVV10": -5.3, "HSE06-D3(BJ)": -7.3, "rev-vdW-DF2": -4.4, "RPBE": null, "ωB97M-V on a cluster": -7.4}, "spread_in_decades": 3.0}]}, {"of": "Backwards from the path's end over the saddle. The molecule can desorb instead, so this doesn't rank gases by how readily they react.", "rates": [{"celsius": 25, "log10_per_second": {"r²SCAN+rVV10": -23.7, "HSE06-D3(BJ)": -21.5, "rev-vdW-DF2": -19.3, "RPBE": null, "ωB97M-V on a cluster": -26.2}, "spread_in_decades": 6.9}, {"celsius": 250, "log10_per_second": {"r²SCAN+rVV10": -7.9, "HSE06-D3(BJ)": -6.6, "rev-vdW-DF2": -5.4, "RPBE": null, "ωB97M-V on a cluster": -9.3}, "spread_in_decades": 3.9}, {"celsius": 600, "log10_per_second": {"r²SCAN+rVV10": 0.5, "HSE06-D3(BJ)": 1.2, "rev-vdW-DF2": 2.0, "RPBE": null, "ωB97M-V on a cluster": -0.4}, "spread_in_decades": 2.4}]}]}, "notes": ["A separate search over sites and conformers found no product of this equation alone that lies more than 0.05 eV below this path's."], "states": {"about": "All of these are r²SCAN+rVV10's, unless a key names another method. An atom's number is its place in the cell, and a bonded neighbour is any atom within about 1.3 times the sum of the covalent radii, which at a saddle can be a mere contact. Energies count from the surface before the step, with any arriving gas far away. An imaginary wavenumber is from DFT's curvature along a direction that the optimiser's model gave, so its size is roughly a lower limit. Stiff vibrations are the harmonic ones above 1300 cm⁻¹, of the atoms around the reacting bonds alone. A slab's gap and edges are those of the whole thin slab at its k-points, surface states and underside included, so they aren't the material's own. Those points omit Γ, so they can overstate even the slab's gap, and serve only to compare states. Where a molecule has no bound empty level, its LUMO is a state of its box. The dipole is the whole cell's, and is positive where its positive end is on top. Bader's charges are left out where their basins were doubtful, and on a slab with covalent bonds between like atoms, where their signs can mislead. Hirshfeld's are on another scale, and are usually several times smaller. ", "in_order": [{"state": "the surface before the step", "is": "a minimum", "lengths_Å": {"Si72–Ge46": 2.42}, "bonded_neighbours_Å": {"Ge46": "Si72 2.42, Ge40 2.46, Ge39 2.46, Ge37 2.46", "Si72": "Ge46 2.42, I75 2.46, I74 2.46, I73 2.46"}, "hirshfeld_charges_e": {"Ge46": -0.01, "Si72": 0.14}, "gap_eV": {"r²SCAN+rVV10": 1.49, "HSE06-D3(BJ)": 1.82}, "band_edges_from_the_vacuum_eV": {"r²SCAN+rVV10": {"highest_filled": -4.91, "lowest_empty": -3.42}, "HSE06-D3(BJ)": {"highest_filled": -5.1, "lowest_empty": -3.28}}, "dipole_e_Å": -0.15}, {"state": "the arriving gas", "is": "a molecule of H₂O", "lengths_Å": {"O76–H77": 0.96}, "stiff_vibrations_per_cm": [1629, 3778, 3882], "bonded_neighbours_Å": {"O76": "H77 0.96, H78 0.96", "H77": "O76 0.96"}, "hirshfeld_charges_e": {"O76": -0.31, "H77": 0.15}, "homo_lumo_gap_eV": {"r²SCAN+rVV10": 7.19, "HSE06-D3(BJ)": 7.95}}, {"state": "the path's start", "is": "a minimum", "energy_eV": -0.24, "lengths_Å": {"Si72–O76": 4.51, "Ge46–H77": 5.03, "O76–H77": 0.96, "Si72–Ge46": 2.42}, "stiff_vibrations_per_cm": [1617, 3719, 3807], "bonded_neighbours_Å": {"Ge46": "Si72 2.42, Ge39 2.46, Ge40 2.46, Ge37 2.46", "Si72": "Ge46 2.42, I75 2.46, I74 2.47, I73 2.47", "O76": "H77 0.96, H78 0.97", "H77": "O76 0.96"}, "hirshfeld_charges_e": {"Ge46": -0.01, "Si72": 0.15, "O76": -0.28, "H77": 0.11}, "gap_eV": {"r²SCAN+rVV10": 1.49, "HSE06-D3(BJ)": 1.82}, "dipole_e_Å": -0.1}, {"state": "the saddle", "is": "a saddle", "energy_eV": 1.43, "lengths_Å": {"Si72–O76": 1.79, "Ge46–H77": 2.12, "O76–H77": 1.03, "Si72–Ge46": 3.26}, "angles_deg": {"H77–O76–Si72": 105, "Ge46–Si72–O76": 66, "O76–H77–Ge46": 144, "Si72–Ge46–H77": 44}, "imaginary_wavenumber_per_cm": 203, "stiff_vibrations_per_cm": [2501, 3464], "bonded_neighbours_Å": {"Ge46": "Ge40 2.46, Ge37 2.47, Ge39 2.51", "Si72": "O76 1.79, I75 2.43, I74 2.43, I73 2.50", "O76": "H78 0.98, H77 1.03, Si72 1.79", "H77": "O76 1.03"}, "hirshfeld_charges_e": {"Ge46": -0.08, "Si72": 0.26, "O76": -0.13, "H77": 0.09}, "gap_eV": {"r²SCAN+rVV10": 0.94, "HSE06-D3(BJ)": 1.29}, "dipole_e_Å": 0.2}, {"state": "the path's end", "is": "a minimum", "energy_eV": -0.71, "lengths_Å": {"Si72–O76": 1.62, "Ge46–H77": 1.54, "O76–H77": 2.89, "Si72–Ge46": 4.55}, "stiff_vibrations_per_cm": [2080, 3587], "bonded_neighbours_Å": {"Ge46": "H77 1.54, Ge40 2.43, Ge37 2.44, Ge39 2.44", "Si72": "O76 1.62, I75 2.43, I73 2.44, I74 2.45", "O76": "H78 0.97, Si72 1.62", "H77": "Ge46 1.54"}, "hirshfeld_charges_e": {"Ge46": 0.05, "Si72": 0.28, "O76": -0.28, "H77": -0.07}, "gap_eV": {"r²SCAN+rVV10": 1.48, "HSE06-D3(BJ)": 1.82}, "dipole_e_Å": -0.12}, {"state": "the surface after the step", "is": "a minimum", "lengths_Å": {"Ge46–H77": 1.54}, "stiff_vibrations_per_cm": [2036], "bonded_neighbours_Å": {"Ge46": "H77 1.54, Ge40 2.44, Ge39 2.44, Ge37 2.44", "H77": "Ge46 1.54"}, "hirshfeld_charges_e": {"Ge46": 0.05, "H77": -0.06}, "gap_eV": {"r²SCAN+rVV10": 1.49, "HSE06-D3(BJ)": 1.82}, "band_edges_from_the_vacuum_eV": {"r²SCAN+rVV10": {"highest_filled": -4.69, "lowest_empty": -3.2}, "HSE06-D3(BJ)": {"highest_filled": -4.87, "lowest_empty": -3.05}}, "dipole_e_Å": 0.0}, {"state": "the leaving gas", "is": "a molecule of SiHOI₃", "lengths_Å": {"Si72–O76": 1.63}, "stiff_vibrations_per_cm": [3808], "bonded_neighbours_Å": {"Si72": "O76 1.63, I75 2.42, I74 2.44, I73 2.44", "O76": "H78 0.96, Si72 1.63"}, "hirshfeld_charges_e": {"Si72": 0.28, "O76": -0.29}, "homo_lumo_gap_eV": {"r²SCAN+rVV10": 4.15, "HSE06-D3(BJ)": 4.78}}]}, "structures": {"about": "Positions in Å of the reacting groups and the atoms that hold them, with the vacuum along +z. The minima and saddles are r²SCAN+rVV10's. The slab is periodic in its plane, so two bonded atoms may be printed a cell apart.", "the path's start": "Ge37 1.99 8.09 14.10; Ge39 4.00 4.59 14.14; Ge40 6.02 8.08 14.11; Ge46 4.00 6.92 14.91; Si72 4.00 6.93 17.33; I73 2.05 5.76 18.30; I74 5.98 5.80 18.29; I75 3.99 9.18 18.31; O76 3.99 2.42 17.65; H77 4.84 2.88 17.78; H78 3.35 3.05 18.00", "the saddle": "Ge37 2.04 8.04 14.14; Ge39 4.00 4.71 14.05; Ge40 5.96 8.06 14.13; Ge46 4.01 6.97 15.16; Si72 4.16 6.63 18.39; I73 4.46 5.43 20.57; I74 6.04 8.16 18.38; I75 1.94 7.60 18.54; O76 4.26 5.08 17.50; H77 4.26 5.35 16.50; H78 4.90 4.37 17.72", "the path's end": "Ge37 1.99 8.07 14.05; Ge39 3.98 4.61 14.11; Ge40 6.00 8.07 14.05; Ge46 3.99 6.93 14.85; Si72 4.13 5.32 19.10; I73 4.42 3.86 21.03; I74 5.97 6.93 19.05; I75 1.99 6.45 19.17; O76 4.10 4.45 17.73; H77 3.99 7.01 16.38; H78 4.93 4.08 17.38"}, "run_times": ["relaxations with the learned potential PET-MAD and D3(BJ) (75 atoms): 39 s on 8 vCPUs (AMD EPYC).", "search for the step's paths with the learned potential PET-MAD and D3(BJ) (78 atoms): 2,106 s on 16 vCPUs (AMD EPYC).", "starts for a second search with the learned potential PET-MAD and D3(BJ) (78 atoms): 193 s on 8 vCPUs (AMD EPYC).", "searches for saddles and their ends with a learned potential, and not DFT (78 atoms): 35 s on one shared H100.", "single points on a second search's paths with the learned potential PET-MAD and D3(BJ) (78 atoms): 62 s on 4 vCPUs (Intel Xeon).", "search for the lowest product with the learned potential PET-MAD and D3(BJ) (78 atoms): 130 s on 16 vCPUs (AMD EPYC).", "first guesses at the step's saddles with the learned potential PET-MAD and D3(BJ) (78 atoms): 211 s on 16 vCPUs (AMD EPYC).", "relaxations with a learned potential, and not DFT (72 atoms): 12 s on one shared H100.", "checks of the proposed structures with the learned potential PET-MAD and D3(BJ) (78 atoms): 36 s on 8 vCPUs (Intel Xeon).", "single points of a molecule or a capped cluster in HSE06-D3(BJ), ωB97M-V, r²SCAN+rVV10, in a triple-zeta basis, in PySCF, 4 runs (17 to 20 atoms): 234 to 380 s each on 16 vCPUs (AMD EPYC, Intel Xeon).", "single points of a molecule or a capped cluster in HSE06-D3(BJ), ωB97M-V, r²SCAN+rVV10, in a triple-zeta basis, in PySCF, 3 runs (3 to 14 atoms): 12 to 78 s each on 8 vCPUs (AMD EPYC)."]}